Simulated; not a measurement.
{"formula": "AgScO2", "space_group": "R-3m", "property": "elastic stiffness", "method": {"name": "r²SCAN, from the stresses under strains of about 1% with the atoms relaxed, at 0 K", "program": "dft", "known_error": "In our tests of r²SCAN on semiconductors and insulators without moments, the bulk modulus was typically 6% from the measured one (167 crystals), and the shear modulus 4%, mostly too high (57)."}, "notes": ["The constants are the independent ones, in Voigt's notation, with x along a and y in the plane of a and b.", "The first three moduli are a polycrystal's, as Hill's means of Reuss's and Voigt's bounds, and they give the sound speeds and the Debye temperature. The hydrostatic bulk modulus is a single crystal's, in the limit of zero pressure. The minimum conductivity is Cahill's estimate of what vibrations alone would carry in the same solid fully disordered, at high temperature, and isn't the crystal's.", "An elastically stable crystal can still have unstable vibrations.", "The remaining notes are on the crystal's structure and ground state.", "r²SCAN puts Cu's and Ag's filled d levels too high, so such a compound's gap is typically 0.8 to 1.5 eV too narrow, and can close."], "caution": "Some of these results are doubtful; see the notes after them.", "values": {"bulk_modulus_GPa": 137, "shear_modulus_GPa": 39.7, "young_modulus_GPa": 109, "poisson_ratio": 0.37, "elastically_stable": true, "elastic_constants_GPa": {"C11": 217, "C12": 69.2, "C13": 84.1, "C33": 355, "C44": 11.3, "C14": -0.2}, "density_g_per_cm3": 5.57, "hydrostatic_bulk_modulus_GPa": 133, "bulk_modulus_bounds_GPa": [133, 140], "shear_modulus_bounds_GPa": [23.3, 56.1], "universal_anisotropy_index": 7.1, "bulk_over_shear_modulus": 3.44, "young_moduli_along_x_y_z_GPa": [185, 185, 306], "linear_compressibilities_along_x_y_z_per_TPa": [3.1, 3.1, 1.35], "longitudinal_sound_speed_km_per_s": 5.83, "transverse_sound_speed_km_per_s": 2.67, "mean_sound_speed_km_per_s": 3.01, "debye_temperature_K": 374, "minimum_lattice_thermal_conductivity_W_per_m_K": 1.1}, "structure": {"cell": {"a": 3.204, "c": 18.604}, "sites": [["Ag", "3a", 0, 0, 0], ["Sc", "3b", 0, 0, 0.5], ["O", "6c", 0, 0, 0.1116]], "relaxed_in": "r²SCAN", "starting_structure": "a calculated one from the Materials Project"}, "ground_state": {"method": "r²SCAN", "program": "dft", "energy_above_hull_meV_per_atom": 0, "magnetic_order": "none"}, "notes_on_the_results": {"notes": ["The crystal is so anisotropic that its polycrystal's shear modulus, and what follows from that, is only a rough guide."]}, "run_times": {"this_property": ["r²SCAN relaxation in a fixed cell for the elastic constants, 5 runs (4 atoms, 432 k-points): from 3 s (1 step) to 15 s (3 steps) on 4 vCPUs (AMD EPYC), summing to 60 s."]}}